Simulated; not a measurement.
{"series": "The ions of MoF3Clₙ, in the gas", "what_changes": "the number of Cl ligands, n", "about": "These values are gathered from the members' own records, and the series may have further members that aren't given here. A pair of members is compared in the methods that have both. The methods disagree on it if two put it in opposite orders, each by more than any stated margin, and it's otherwise too close to tell if one is within that margin. Signs are counted likewise. A percentage is null where the mean size is within the margin. Agreement between methods doesn't show that they're right.", "quantities": [{"quantity": "the vertical ionisation energy, in eV", "methods_and_checks": ["Single points in PySCF, in a triple-zeta basis with diffuse functions (quadruple zeta for CCSD(T)), on ωB97X-D3(BJ) structures, with a shared spin–orbit shift and, unless the value is vertical, zero-point energy. A member may never have been made. The check that follows covers only the members that are marked as within it. On 24 measured vertical ionisation energies of transition metals' compounds (d⁰ and d¹⁰ halides and oxides, metallocenes and two carbonyls), ωB97M-V is off by a mean of 0.22 eV (2.3%), which passes the limit of 5% that was set beforehand, as do its trends."], "members": [{"member": "MoF3", "ωB97M-V": 9.95, "PBE0-D3(BJ)": 9.96, "r²SCAN-D4": 9.66, "B2GP-PLYP-D3(BJ)": 9.86, "CCSD(T)": 9.92}, {"member": "MoF3Cl", "note": "CCSD(T) is unsure, since its triples move it by 0.62 eV for this value.", "ωB97M-V": 9.8, "PBE0-D3(BJ)": 9.69, "r²SCAN-D4": 9.3, "B2GP-PLYP-D3(BJ)": 9.51, "CCSD(T)": 9.62}, {"member": "MoF3Cl2", "note": "ωB97M-V is 0.36 eV from CCSD(T) for this value, so the main value is unsure. CCSD(T) is unsure, since its triples move it by 0.78 eV for this value.", "ωB97M-V": 10.17, "PBE0-D3(BJ)": 9.91, "r²SCAN-D4": 9.44, "B2GP-PLYP-D3(BJ)": 9.57, "CCSD(T)": 9.81}, {"member": "MoF3Cl3", "note": "In the reference determinant of B2GP-PLYP-D3(BJ), MoF3Cl3⁺ at the neutral's structure is a mixture of spins (⟨S²⟩ is 1.02, against 0.75 for a pure doublet), which makes B2GP-PLYP-D3(BJ) less sure.", "ωB97M-V": 11.74, "PBE0-D3(BJ)": 11.47, "r²SCAN-D4": 11.26, "B2GP-PLYP-D3(BJ)": 11.82, "CCSD(T)": 11.65}], "agreement": {"margin": 0.05, "all methods": {"on_each_member's_sign": {"agree": 4, "disagree": 0}, "on_each_pair's_order": {"agree": 5, "disagree": 1}}, "PBE0-D3(BJ) against ωB97M-V": {"on_each_member's_sign": {"agree": 4, "disagree": 0}, "on_each_pair's_order": {"agree": 5, "disagree": 0, "too_close_to_tell": 1}, "mean_difference": -0.157, "mean_absolute_difference_as_percent_of_the_mean_size": 1.6, "mean_absolute_difference_in_changes_between_members_as_percent_of_their_mean_size": 16.4}, "r²SCAN-D4 against ωB97M-V": {"on_each_member's_sign": {"agree": 4, "disagree": 0}, "on_each_pair's_order": {"agree": 5, "disagree": 1}, "mean_difference": -0.5, "mean_absolute_difference_as_percent_of_the_mean_size": 4.8, "mean_absolute_difference_in_changes_between_members_as_percent_of_their_mean_size": 22.2}, "B2GP-PLYP-D3(BJ) against ωB97M-V": {"on_each_member's_sign": {"agree": 4, "disagree": 0}, "on_each_pair's_order": {"agree": 5, "disagree": 1}, "mean_difference": -0.225, "mean_absolute_difference_as_percent_of_the_mean_size": 2.5, "mean_absolute_difference_in_changes_between_members_as_percent_of_their_mean_size": 37.1}, "CCSD(T) against ωB97M-V": {"on_each_member's_sign": {"agree": 4, "disagree": 0}, "on_each_pair's_order": {"agree": 5, "disagree": 1}, "mean_difference": -0.165, "mean_absolute_difference_as_percent_of_the_mean_size": 1.6, "mean_absolute_difference_in_changes_between_members_as_percent_of_their_mean_size": 17.9}}}, {"quantity": "the adiabatic ionisation energy, in eV", "methods_and_checks": ["Single points in PySCF, in a triple-zeta basis with diffuse functions (quadruple zeta for CCSD(T)), on ωB97X-D3(BJ) structures, with a shared spin–orbit shift and, unless the value is vertical, zero-point energy. A member may never have been made. Each ion has the lowest form that any start reached. Other isomers weren't searched for, and may lie lower. The check that follows covers only the members that are marked as within it. On 23 measured adiabatic ionisation energies of transition metals' compounds (small oxides, carbonyls, Cp compounds and three monofluorides), ωB97M-V is off by a mean of 0.22 eV (2.9%), which passes the limit of 5% that was set beforehand, as do its trends."], "members": [{"member": "MoF3", "ωB97M-V": 9.54, "PBE0-D3(BJ)": 9.53, "r²SCAN-D4": 9.31, "B2GP-PLYP-D3(BJ)": 9.49, "CCSD(T)": 9.55}, {"member": "MoF3Cl", "ωB97M-V": 9.41, "PBE0-D3(BJ)": 9.29, "r²SCAN-D4": 9.03, "B2GP-PLYP-D3(BJ)": 9.23, "CCSD(T)": 9.32}, {"member": "MoF3Cl2", "ωB97M-V": 9.75, "PBE0-D3(BJ)": 9.55, "r²SCAN-D4": 9.21, "B2GP-PLYP-D3(BJ)": 9.36, "CCSD(T)": 9.55}, {"member": "MoF3Cl3", "ωB97M-V": 10.64, "PBE0-D3(BJ)": 10.58, "r²SCAN-D4": 10.59, "B2GP-PLYP-D3(BJ)": 10.72, "CCSD(T)": 10.72}], "agreement": {"margin": 0.05, "all methods": {"on_each_member's_sign": {"agree": 4, "disagree": 0}, "on_each_pair's_order": {"agree": 5, "disagree": 1}}, "PBE0-D3(BJ) against ωB97M-V": {"on_each_member's_sign": {"agree": 4, "disagree": 0}, "on_each_pair's_order": {"agree": 5, "disagree": 0, "too_close_to_tell": 1}, "mean_difference": -0.0975, "mean_absolute_difference_as_percent_of_the_mean_size": 1.0, "mean_absolute_difference_in_changes_between_members_as_percent_of_their_mean_size": 16.2}, "r²SCAN-D4 against ωB97M-V": {"on_each_member's_sign": {"agree": 4, "disagree": 0}, "on_each_pair's_order": {"agree": 5, "disagree": 1}, "mean_difference": -0.3, "mean_absolute_difference_as_percent_of_the_mean_size": 3.1, "mean_absolute_difference_in_changes_between_members_as_percent_of_their_mean_size": 41.5}, "B2GP-PLYP-D3(BJ) against ωB97M-V": {"on_each_member's_sign": {"agree": 4, "disagree": 0}, "on_each_pair's_order": {"agree": 5, "disagree": 1}, "mean_difference": -0.135, "mean_absolute_difference_as_percent_of_the_mean_size": 1.8, "mean_absolute_difference_in_changes_between_members_as_percent_of_their_mean_size": 39.5}, "CCSD(T) against ωB97M-V": {"on_each_member's_sign": {"agree": 4, "disagree": 0}, "on_each_pair's_order": {"agree": 5, "disagree": 0, "too_close_to_tell": 1}, "mean_difference": -0.05, "mean_absolute_difference_as_percent_of_the_mean_size": 1.0, "mean_absolute_difference_in_changes_between_members_as_percent_of_their_mean_size": 24.1}}}, {"quantity": "the adiabatic electron affinity, in eV", "methods_and_checks": ["Single points in PySCF, in a triple-zeta basis with diffuse functions (quadruple zeta for CCSD(T)), on ωB97X-D3(BJ) structures, with a shared spin–orbit shift and, unless the value is vertical, zero-point energy. A member may never have been made. Each ion has the lowest form that any start reached. Other isomers weren't searched for, and may lie lower. The check that follows covers only the members that are marked as within it. On 36 measured adiabatic electron affinities of transition metals' compounds (mostly oxides and carbonyls, with only two halides), ωB97M-V is off by a mean of 0.20 eV (9.8%), which passes the limit of 12% that was set beforehand, as do its trends."], "members": [{"member": "MoF3", "note": "The triplet of MoF3⁻ lies too close to its quintet to be sure of its spin.", "ωB97M-V": 1.19, "PBE0-D3(BJ)": 1.2, "r²SCAN-D4": 1.17, "B2GP-PLYP-D3(BJ)": 1.22, "CCSD(T)": 1.28}, {"member": "MoF3Cl", "ωB97M-V": 2.52, "PBE0-D3(BJ)": 2.37, "r²SCAN-D4": 2.24, "B2GP-PLYP-D3(BJ)": 2.43, "CCSD(T)": 2.57}, {"member": "MoF3Cl2", "ωB97M-V": 3.79, "PBE0-D3(BJ)": 3.57, "r²SCAN-D4": 3.3, "B2GP-PLYP-D3(BJ)": 3.57, "CCSD(T)": 3.71}, {"member": "MoF3Cl3", "note": "CCSD(T) is unsure, since its triples move it by 0.65 eV for this value.", "ωB97M-V": 5.03, "PBE0-D3(BJ)": 4.65, "r²SCAN-D4": 4.28, "B2GP-PLYP-D3(BJ)": 4.49, "CCSD(T)": 4.77}], "agreement": {"margin": 0.05, "all methods": {"on_each_member's_sign": {"agree": 4, "disagree": 0}, "on_each_pair's_order": {"agree": 6, "disagree": 0}}, "PBE0-D3(BJ) against ωB97M-V": {"on_each_member's_sign": {"agree": 4, "disagree": 0}, "on_each_pair's_order": {"agree": 6, "disagree": 0}, "mean_difference": -0.185, "mean_absolute_difference_as_percent_of_the_mean_size": 6.1, "mean_absolute_difference_in_changes_between_members_as_percent_of_their_mean_size": 9.7}, "r²SCAN-D4 against ωB97M-V": {"on_each_member's_sign": {"agree": 4, "disagree": 0}, "on_each_pair's_order": {"agree": 6, "disagree": 0}, "mean_difference": -0.385, "mean_absolute_difference_as_percent_of_the_mean_size": 12.3, "mean_absolute_difference_in_changes_between_members_as_percent_of_their_mean_size": 18.8}, "B2GP-PLYP-D3(BJ) against ωB97M-V": {"on_each_member's_sign": {"agree": 4, "disagree": 0}, "on_each_pair's_order": {"agree": 6, "disagree": 0}, "mean_difference": -0.205, "mean_absolute_difference_as_percent_of_the_mean_size": 7.0, "mean_absolute_difference_in_changes_between_members_as_percent_of_their_mean_size": 14.4}, "CCSD(T) against ωB97M-V": {"on_each_member's_sign": {"agree": 4, "disagree": 0}, "on_each_pair's_order": {"agree": 6, "disagree": 0}, "mean_difference": -0.05, "mean_absolute_difference_as_percent_of_the_mean_size": 3.8, "mean_absolute_difference_in_changes_between_members_as_percent_of_their_mean_size": 9.2}}}, {"quantity": "the peak of the total cross section for ionisation by electrons, in Å²", "methods_and_checks": ["The binary-encounter-Bethe (BEB) model, on PySCF's Hartree–Fock orbitals with its threshold moved to DFT's ionisation energy, or on G₀W₀'s levels from ωB97X-D3(BJ). Both have core potentials beyond Ne. On 1 measured peak cross section of a transition metal's compound, BEB on Hartree–Fock's levels is off by 0.30 Å² (2.0%), but that is too few to judge."], "members": [{"member": "MoF3", "BEB on Hartree–Fock's levels": 6.95, "BEB on G₀W₀'s levels": 8.33}, {"member": "MoF3Cl", "BEB on Hartree–Fock's levels": 9.33, "BEB on G₀W₀'s levels": 11.1}, {"member": "MoF3Cl2", "BEB on Hartree–Fock's levels": 11.6, "BEB on G₀W₀'s levels": 14.0}, {"member": "MoF3Cl3", "BEB on Hartree–Fock's levels": 14.1, "BEB on G₀W₀'s levels": 17.3}], "agreement": {"BEB on G₀W₀'s levels against BEB on Hartree–Fock's levels": {"on_each_member's_sign": {"agree": 4, "disagree": 0}, "on_each_pair's_order": {"agree": 6, "disagree": 0}, "mean_difference": 2.19, "mean_absolute_difference_as_percent_of_the_mean_size": 20.8, "mean_absolute_difference_in_changes_between_members_as_percent_of_their_mean_size": 25.7}}}, {"quantity": "the mean static electronic polarisability, in Å³", "methods_and_checks": ["ωB97M-V without its VV10 term, in PySCF, with all electrons in x2c-TZVPPall and diffuse functions. The polarisability is the electronic part alone, from the dipole in small static fields. The check that follows covers only the members that are marked as within it. On 16 measured polarisabilities (of hydrides, halides, three metallocenes and OsO4), ωB97M-V is off by a mean of 0.31 Å³ (3.6%), which passes the limit of 6% that was set beforehand, as do its trends."], "members": [{"member": "MoF3", "ωB97M-V": 5.41}, {"member": "MoF3Cl", "ωB97M-V": 7.88}, {"member": "MoF3Cl2", "ωB97M-V": 10.9}, {"member": "MoF3Cl3", "ωB97M-V": 14.9}]}]}